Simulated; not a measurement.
{"formula": "Cs2Rb2BeSb2", "space_group": "R-3m", "property": "effective masses", "method": {"name": "r²SCAN+rVV10 without spin–orbit coupling or phonons, as the bare bands' conductivity masses, averaged over each edge's carriers at 300 K", "program": "The DFT code and BoltzTraP2 26.3.1", "known_error": "In our tests against HSE06 with spin–orbit coupling, r²SCAN's mean masses were 8% off for the electrons of 12 semiconductors and 13% off for the holes of nine, which were mostly too light."}, "notes": ["A carrier's mass is the harmonic mean over directions.", "The distance to the next band is the least at one k-point, among the states within 0.1 eV of the edge.", "Spin–orbit coupling on its heavy atoms can change the masses markedly.", "Coordinates of k are in the reciprocal axes of the conventional cell.", "The remaining notes are on the crystal's structure and ground state.", "The gap in r²SCAN+rVV10 is typically 20 to 30% too narrow, by our tests."], "caution": "Some of these results are doubtful; see the notes after them.", "structure": {"cell": {"a": 6.189, "c": 29.685}, "sites": [["Cs", "6c", 0, 0, 0.2063], ["Rb", "6c", 0, 0, 0.3665], ["Be", "3a", 0, 0, 0], ["Sb", "6c", 0, 0, 0.0764]], "relaxed_in": "r²SCAN+rVV10", "starting_structure": "a calculated one from the Open Quantum Materials Database"}, "values": {"electron_mass_mₑ": 0.3, "electron_masses_by_direction_mₑ": {"in the ab plane": 0.3, "along c": 0.32}, "electron_density_of_states_mass_mₑ": 0.3, "effective_density_of_conduction_states_at_300_K_per_cm3": 4e+18, "conduction_bottom_at": "Γ", "distance_to_the_next_conduction_band_eV": 1.01, "hole_mass_mₑ": 1.8, "hole_masses_by_direction_mₑ": {"in the ab plane": 2.1, "along c": 1.4}, "hole_density_of_states_mass_mₑ": 4.0, "effective_density_of_valence_states_at_300_K_per_cm3": 2e+20, "valence_top_at": "zone-boundary point k = (0.5, 0, 0.5)", "distance_to_the_next_valence_band_eV": 0.12}, "ground_state": {"method": "r²SCAN+rVV10", "program": "dft", "energy_above_hull_meV_per_atom": 9, "magnetic_order": "none"}, "notes_on_the_results": {"notes": ["With spin–orbit coupling the valence top is at Γ, so the holes' masses may differ from these."]}, "run_times": {"this_property": ["r²SCAN+rVV10 single point with band energies, 2 runs (7 atoms, 32 k-points): 6 s (bands at 22 k-points) and 19 s (bands at 28 k-points) on 4 vCPUs.", "r²SCAN+rVV10 single point with band energies, 4 runs (7 atoms, 32 k-points): from 6 s (bands at 127 k-points) to 9 s (bands at 173 k-points) on 16 vCPUs (AMD EPYC), summing to 31 s.", "BoltzTraP2, band interpolation and Boltzmann transport (7 atoms, 3 bands, 314 irreducible k-points): 7 s on 4 vCPUs (Intel Xeon).", "Together these used 10 vCPU-minutes."]}}